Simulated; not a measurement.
{"formula": "CsK2CuO2", "space_group": "I4/mmm", "property": "orbital make-up of the electronic states", "method": {"name": "r²SCAN, with Löwdin's projections of the states", "program": "our DFT code", "known_error": "In our tests on 61 crystals, our DFT code and VASP agreed within 0.05 eV on a centre and 1 point on a share nine times in ten, but another choice of orbitals often changes a share by 10 to 60% of itself, and typically moves a centre by 0.1 eV, or by 0.3 for an early metal's d and 0.7 for a metal's p."}, "notes": ["Our DFT code projects the states on free atoms' orbitals, made orthogonal by Löwdin's method, and our own script averages over energy, so counts and shares are approximate.", "A shell's centre is the mean energy of the middle 80% of its filled states, over all its element's atoms, and its marks are the means around their 10% and 90% points. Its count includes its share of the bonds, so a formally empty shell has one too.", "What a shell has below the lowest energy that is counted, as in the 2s bands of N, O and F, is left out, so its count can be short.", "Energies are from the valence-band top, and states are counted down to −12 eV, or −17 for Cs 5p and K 3p. A shell may have gaps between its marks, so its centre is a mean and needn't be a level. Weight in a distant band can pull a mark far out, and the centre too.", "The shares of the highest filled and the lowest empty state are means over any states that are degenerate with them. Those within 0.3 eV can differ, since a flatter band nearby can outweigh that state.", "The empty d shell of Cs isn't projected on, so the other atoms' shares take in part of that weight.", "These states are calculated without spin–orbit coupling, which would split Cs 5p.", "The remaining notes are on the crystal's structure and ground state.", "r²SCAN binds monovalent Cu in oxides too weakly against divalent Cu and the metal, by about 0.1 eV for each Cu atom in our test against measurement. So it makes Cu₂O unstable against CuO and Cu, though the real one is stable.", "r²SCAN puts Cu's and Ag's filled d levels too high, so such a compound's gap is typically 0.8 to 1.5 eV too narrow, and can close."], "caution": "Some of these results are doubtful; see the notes after them.", "structure": {"cell": {"a": 5.274, "c": 9.666}, "sites": [["Cs", "2a", 0, 0, 0], ["K", "4d", 0, 0.5, 0.25], ["Cu", "2b", 0, 0, 0.5], ["O", "4e", 0, 0, 0.3155]], "relaxed_in": "r²SCAN", "starting_structure": "a calculated one, made by putting other elements into a structure from the Materials Project or the Crystallography Open Database and relaxing it with the learned potential PET-OMat"}, "values": {"filled_shells": {"Cs 5p": {"electrons_per_atom": 5.9, "centre_eV": -9.98, "lower_mark_eV": -10.1, "upper_mark_eV": -9.8}, "K 3p": {"electrons_per_atom": 5.9, "centre_eV": -13.86, "lower_mark_eV": -14.1, "upper_mark_eV": -13.6}, "Cu 3d": {"electrons_per_atom": 9.5, "centre_eV": -1.94, "lower_mark_eV": -3.5, "upper_mark_eV": -0.2}, "O 2p": {"electrons_per_atom": 5.3, "centre_eV": -2.2, "lower_mark_eV": -3.9, "upper_mark_eV": -0.2}}, "shares_within_0.3_eV_of_the_valence_band_top_percent": {"O 2p": 53, "Cu 3d": 43, "the rest": 4}, "shares_within_0.3_eV_of_the_conduction_band_bottom_percent": {"O 2p": 11, "Cu 3d": 2, "the rest": 87}, "shares_of_the_highest_filled_state_percent": {"O 2p": 58, "Cu 3d": 40, "the rest": 2}, "shares_of_the_lowest_empty_state_percent": {"O 2p": 11, "the rest": 88}}, "ground_state": {"method": "r²SCAN", "program": "our DFT code", "energy_above_hull_meV_per_atom": 14, "magnetic_order": "none"}, "notes_on_the_results": {"notes": ["The highest energy at which Cs 5p holds most of the states is −9.76 eV, and the next band begins 5.30 eV above that. The highest energy at which K 3p holds most of the states is −13.61 eV, and the next band begins 3.45 eV above that.", "The rest of the states lies in shells that aren't named, such as most elements' outer s, or in no orbital, as between the atoms. At the conduction-band bottom it is so large that the named shells are a poor description. Most metals' empty p shells aren't projected on, so their neighbours' counts and shares take in part of that weight.", "The remaining notes are on the crystal's structure and ground state.", "The crystal's relaxation began in space group I4mm with 6 atoms in the primitive cell, and ended within 0.03 Å of the higher symmetry of space group I4/mmm.", "The crystal lies 14 meV per atom above another structure of this formula, one from our own calculations in space group Pnma."]}, "run_times": {"this_property": ["Our DFT code, r²SCAN single point with density of states (6 atoms, 6×6×6 k-mesh, 12×12×12 k-mesh for the density of states): 54 s on 4 vCPUs (Intel Xeon)."]}}